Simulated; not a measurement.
{"formula": "Ba6As2PCl3", "space_group": "C2/m", "property": "Bader charges", "method": {"name": "r²SCAN+rVV10, with Bader's analysis of the density", "program": "our DFT code", "known_error": "In our tests on over 100 crystals, our DFT code's and VASP's mean charges of an element differed by 0.01 e in the median, and by about 0.3 e at most, in perchlorates, where our DFT code's match a calculation with all the electrons."}, "notes": ["A Bader charge is not an oxidation state: in a salt it's usually smaller, and in an alloy it also counts how the atoms share the space.", "Our own script averages the atoms' charges, and gives any maximum of the density on a bond between two like atoms of a non-metal or metalloid to those atoms.", "The remaining notes are on the crystal's structure and ground state.", "The gap in r²SCAN+rVV10 is typically 20 to 30% too narrow, by our tests."], "values": {"mean_charges_e": {"Ba": 1.37, "As": -1.86, "P": -1.89, "Cl": -0.88}, "mean_basin_volumes_Å3": {"Ba": 30.0, "As": 46.3, "P": 43.4, "Cl": 36.7}}, "structure": {"cell": {"a": 8.14, "b": 14.1, "c": 7.908, "beta": 110.07}, "sites": [["Ba", "4i", 0.2525, 0, 0.7706], ["Ba", "8j", 0.2413, 0.1645, 0.2303], ["As", "4g", 0, 0.3333, 0], ["P", "2a", 0, 0, 0], ["Cl", "2d", 0, 0.5, 0.5], ["Cl", "4h", 0, 0.1668, 0.5]], "relaxed_in": "r²SCAN+rVV10", "starting_structure": "a calculated one from the Alexandria database"}, "ground_state": {"method": "r²SCAN+rVV10", "program": "our DFT code", "energy_above_hull_meV_per_atom": 0, "magnetic_order": "none"}, "run_times": {"this_property": ["Our DFT code, r²SCAN+rVV10 single point with Bader charges (12 atoms, 96 k-points): 14 s on 16 vCPUs (Intel Xeon)."]}}